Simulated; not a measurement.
{"formula": "Cu3Au2Zn6", "space_group": "Imm2", "property": "optical response and colour of a metal", "method": {"name": "r²SCAN", "program": "dft", "known_error": "In our tests on 21 metals, its reflectance near 633 nm missed the measured one by 4 percentage points in the median, but by 19 to 28 in copper, TiN and AuAl₂, and in an earlier test by 38 in VN."}, "notes": ["The spectrum is that of independent particles, without local fields or spin–orbit coupling. The free electrons' damping isn't calculated, but taken as 0.1 eV. The transitions between bands are smeared by 0.1 eV, and their lifetimes, which would smooth peaks and dips, are left out.", "A reflectance is a flat surface's at normal incidence, and the colour is that of its mirror reflection in daylight. They and ε are means over polarisations. The film is free-standing and has that mean ε, and the sunlight is AM1.5G. The sphere is far smaller than the wavelength, and a value for a range is a mean over photon energy. The dip is the lowest clear local minimum from 390 to 750 nm, and its place is only rough.", "r²SCAN puts the filled d bands of Cu too high, so any transitions from them begin too low, in a true metal by some tenths of an eV.", "The lowest plasmon is taken as the first energy at which ε₁ rises through zero with an ε₂ under 2, or under 5 if that zero is sharp. The strongest peak of energy loss can lie far higher. Over 8 eV ε₁ often grazes zero, so the plasmon can be many eV wide, and another zero could have counted. Its energy hasn't been tested against measurement."], "structure": {"cell": {"a": 4.117, "b": 10.533, "c": 7.242}, "sites": [["Cu", "2a", 0, 0, 0], ["Cu", "4d", 0, 0.1181, 0.314], ["Au", "4d", 0, 0.3668, 0.3522], ["Zn", "2a", 0, 0, 0.6394], ["Zn", "2b", 0, 0.5, 0.6943], ["Zn", "4d", 0, 0.2494, 0.6718], ["Zn", "4d", 0, 0.3393, 0.9956]], "relaxed_in": "r²SCAN", "starting_structure": "a calculated one from the Alexandria database"}, "values": {"unscreened_plasma_energy_of_free_electrons_eV": 6.58, "least_unscreened_plasma_energy_over_polarisations_eV": 6.18, "polarisation_of_plasmon_and_onset": "along a", "lowest_plasmon_eV": 12.0, "interband_onset_eV": null, "reflectance_percent": {"450 nm": 54, "550 nm": 67, "633 nm": 70, "650 nm": 71}, "permittivity_at_633_nm": {"ε1": -12, "ε2": 13}, "dip_in_reflectance": {"wavelength_nm": 440, "reflectance_percent": 54}, "interband_ε2": {"0.5 eV": 111, "0.75 eV": 74, "1 eV": 34, "1.25 eV": 22, "1.5 eV": 17, "2 eV": 13, "3 eV": 13, "5 eV": 4.9}, "plasmonic_quality_−ε1/ε2_at_633_nm": 0.88, "colour_CIELAB": {"L*": 85, "a*": -1, "b*": 10, "C*": 10}, "sunlight_absorbed_by_an_opaque_piece_percent": 26, "daylight_through_a_10_nm_film_percent": 28, "width_of_hyperbolic_range_eV": 0.0, "absorption_of_a_small_sphere_in_water_um2_per_um3": {"400 to 700 nm": 18, "700 to 1350 nm": 3.0}, "mean_interband_ε2_from_800_to_2500_nm": 48}, "ground_state": {"method": "r²SCAN", "program": "dft", "energy_above_hull_meV_per_atom": 65, "magnetic_order": "none"}, "notes_on_the_results": {"notes": ["The free electrons' plasma energy is 6.58 eV (7.3 along a, 6.2 along b and 6.2 along c). The plasmon is given for light polarised along a, where the crystal conducts best. With the transitions between bands, the lowest plasmon lies at 12.00 eV, where that polarisation's ε₁ rises through zero and ε₂, with the free electrons' part, is 1.5.", "For light polarised along a, the ε₂ of the transitions between bands is already over 1 at 0.3 eV, the lowest energy that is looked at, so no onset is given. A clear window, in which it stays under 1 just above the plasmon, is looked for only where the plasmon lies under 5 eV.", "At 633 nm, by axis, ε is −16 + 10i along a, −2.6 + 18i along b and −17 + 12i along c. Depending on the polarisation, it reflects 78% along a, 55% along b and 78% along c, a contrast of 23 points.", "The absorption of a small sphere of it in water has no strong, clear peak between 0.5 and 5 eV, but rises to 109 μm² per μm³ by 5 eV. The sphere's plasmon needs ε₁ near −3.5 and a small ε₂.", "The remaining notes are on the crystal's structure and ground state.", "The crystal's relaxation began in space group C2 with 11 atoms in the primitive cell, and ended within 0.03 Å of the higher symmetry of space group Imm2."]}, "run_times": {"this_property": ["r²SCAN single point with independent-particle optics (11 atoms, 384 k-points, 192-point k-mesh for the optics, 135 bands, k·p interpolation between the k-points): 45 s on 16 vCPUs (AMD EPYC)."]}}